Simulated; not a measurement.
{"formula": "NdCo2P2", "space_group": "I4/mmm", "property": "electric field gradients and quadrupole couplings", "method": {"name": "r²SCAN", "program": "our DFT code", "known_error": "In our tests on 74 crystals, none a known magnet or with a U, 83 quadrupole couplings lay typically 10% from the measured ones, but small ones can be far off, and in four salts with nearly degenerate d orbitals Fe's Mössbauer splittings were mostly 1.6 to 3 times too large."}, "notes": ["The gradients are for atoms at rest. Vzz is the tensor's principal value of largest size. A coupling is the size of eQVzz/h, for the isotope's tabulated quadrupole moment Q (Stone, IAEA, INDC(NDS)-0833, 2021).", "The gradients are those of the magnetic state, whose order, uneven filling of the orbitals or slight distortion can give a site a gradient or an asymmetry that the structure's symmetry forbids. Where it makes a site's atoms differ, the largest is given. An NQR line leaves out the hyperfine field of that order, which would split it.", "In our tests on five metals of lanthanides with 4f in the core, each relaxed in both codes, our DFT code's and VASP's gradients at atoms other than the lanthanide and Pt differed by up to a quarter, and small ones and their asymmetries by more.", "Any hyperfine field from the 4f moments of Nd is left out.", "The remaining notes are on the crystal's structure and ground state.", "Nd is calculated as trivalent, with its 4f electrons held in the core, so their moment and levels are left out. Its PAW file is pslibrary's, regenerated with an added f projector that was set by agreement with VASP.", "r²SCAN can give a metal moments that are too large, or that the real one lacks, and can choose the wrong order."], "caution": "Some of these results are doubtful; see the notes after them.", "values": {"sites": {"Nd": {"Vzz_1e21_V_per_m2": null}, "Co": {"Vzz_1e21_V_per_m2": -2.68, "asymmetry": 0.0, "Vzz_axis": "along c", "isotope": "59Co", "quadrupole_coupling_size_MHz": 27.2, "highest_NQR_line_MHz": 5.83}, "P": {"Vzz_1e21_V_per_m2": 5.69, "asymmetry": 0.0}}}, "structure": {"cell": {"a": 3.88, "c": 9.846}, "sites": [["Nd", "2a", 0, 0, 0], ["Co", "4d", 0, 0.5, 0.25], ["P", "4e", 0, 0, 0.361]], "relaxed_in": "r²SCAN", "starting_structure": "a calculated one from the Materials Project"}, "ground_state": {"method": "r²SCAN", "program": "our DFT code", "energy_above_hull_meV_per_atom": 0, "magnetic_order_without_4f_moments": "ferromagnetic", "kind_of_order_is_decided_in_this_method": false}, "notes_on_the_results": {"notes": ["In 10²¹ V/m², Vzz comes out as −1.78 (asymmetry 0.00) at Nd. That isn't given as a value, since the 4f electrons are frozen as a round shell, which leaves out their own gradient.", "By Löwdin's projections, Co's d orbitals hold 7.99 electrons, and dxy + dx²−y² − (dxz + dyz)/2 − dz² is −0.16, with z along the axis of Vzz. These counts move charge from anions to cations, so they compare only between sites with like neighbours, and to about 0.03 electron. A positive imbalance makes Vzz more positive, but uneven p orbitals, which aren't counted, often outweigh it.", "At P, a coarser mesh of k-points may change the gradient by up to a quarter, or by 0.04 × 10²¹ V/m² where it is small.", "The remaining notes are on the crystal's structure and ground state.", "Learned potentials relaxed some other structures of this formula and put them higher, and DFT didn't calculate them, so one may still be lower.", "The magnetic order is undecided, since the lowest states are too close to rank with confidence."]}, "run_times": {"this_property": ["Our DFT code, r²SCAN single point with electric field gradients, 2 runs (5 atoms, spin-polarised): 19 s (3,087 k-points) and 27 s (5,400 k-points) on 16 vCPUs (AMD EPYC).", "Our DFT code, r²SCAN single point (5 atoms, 1,200 k-points, spin-polarised): 43 s on 4 vCPUs (Intel Xeon).", "Together these used 15 vCPU-minutes."]}}